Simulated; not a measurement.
{"formula": "YScO3", "space_group": "Pnma", "property": "electronic permittivity and Born charges", "method": {"name": "HSE06 perturbation theory, with the ions held, on the structure from r²SCAN", "program": "dft", "known_error": "In our tests of HSE06 on 19 crystals without moments, the electronic permittivity was typically 2% from the measured one, and at worst 35% too low."}, "notes": ["The indices and the reflectance, at normal incidence, hold well below the gap and above the vibrations, and the polarisability is by Clausius and Mossotti's relation. A single permittivity is a mean over directions, and the single index and the reflectance follow from the mean electronic permittivity. The principal indices are listed lowest first, and the birefringence is their spread.", "Tensors have x along a and y in the plane of a and b, and a Born tensor is that of the atom at its site's listed position, with a row for each direction of the field. An element's sites are numbered in the structure's order.", "The structure's stability wasn't tested in HSE06.", "The remaining notes are on the crystal's structure and ground state.", "The gap in r²SCAN is typically 20 to 30% too narrow, by our tests."], "values": {"electronic_permittivity": 4.07, "refractive_index": 2.02, "principal_refractive_indices": [1.987, 2.033, 2.034], "birefringence": 0.046, "reflectance_below_the_gap": 0.114, "electronic_polarisability_Å3_per_formula_unit": 7.4, "electronic_permittivity_tensor": [[4.13, 0, 0], [0, 3.95, 0], [0, 0, 4.14]], "born_charges_e": [{"site": "Y", "mean": 3.76, "tensor": [[3.91, 0, 0.1], [0, 3.45, 0], [0.22, 0, 3.92]]}, {"site": "Sc", "mean": 3.86, "tensor": [[3.95, -0.11, 0.08], [-0.13, 3.76, 0.07], [0.16, 0.21, 3.89]]}, {"site": "O1", "mean": -2.55, "tensor": [[-2.16, 0, -0.42], [0, -2.92, 0], [-0.38, 0, -2.57]]}, {"site": "O2", "mean": -2.54, "tensor": [[-2.85, 0.2, 0.4], [0.21, -2.15, 0.03], [0.38, 0, -2.62]]}]}, "structure": {"cell": {"a": 5.712, "b": 7.912, "c": 5.42}, "sites": [["Y", "4c", 0.0631, 0.25, 0.4801], ["Sc", "4a", 0, 0, 0], ["O", "4c", 0.4433, 0.25, 0.6294], ["O", "8d", 0.194, 0.5678, 0.6912]], "relaxed_in": "r²SCAN", "starting_structure": "a calculated one from the Materials Project"}, "ground_state": {"method": "r²SCAN", "program": "dft", "energy_above_hull_meV_per_atom": 15, "magnetic_order": "none"}, "notes_on_the_results": {"notes": ["The field's k-mesh was a little too coarse. So the response is corrected by two thirds of the change that r²SCAN shows from that mesh to a converged one, since HSE06's electronic permittivity changed by about that share in our tests. Uncorrected, its mean is 4.07."]}, "run_times": {"this_property": ["HSE06 single point (20 atoms, 18 k-points): 38 s on 16 vCPUs (Intel Xeon).", "HSE06 DFPT permittivity and Born charges with their ground state (20 atoms, 18 k-points): 6.7 min on 16 vCPUs (AMD EPYC).", "r²SCAN DFPT permittivity and Born charges with their ground state, 2 runs (20 atoms): 53 s (18 k-points) and 2.4 min (36 k-points, 144-point k-mesh for the field's response in a reduced basis) on 16 vCPUs (Intel Xeon).", "Together these used 2.8 vCPU-hours."]}}